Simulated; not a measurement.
{"formula": "Na6MgBr6Cl2", "space_group": "Fm-3m", "property": "Bader charges", "method": {"name": "r²SCAN+rVV10, with Bader's analysis of the density", "program": "our DFT code", "known_error": "In our tests on over 100 crystals, our DFT code's and VASP's mean charges of an element differed by 0.01 e in the median, and by about 0.3 e at most, in perchlorates, where our DFT code's match a calculation with all the electrons."}, "notes": ["A Bader charge is not an oxidation state: in a salt it's usually smaller, and in an alloy it also counts how the atoms share the space.", "Our own script averages the atoms' charges, and gives any maximum of the density on a bond between two like atoms of a non-metal or metalloid to those atoms.", "The remaining notes are on the crystal's structure and ground state.", "The gap of a halide in r²SCAN+rVV10 is typically 25 to 35% too narrow, by our tests."], "structure": {"cell": {"a": 11.528}, "sites": [["Na", "24d", 0, 0.25, 0.25], ["Mg", "4a", 0, 0, 0], ["Br", "24e", 0.234, 0, 0], ["Cl", "8c", 0.25, 0.25, 0.25]], "relaxed_in": "r²SCAN+rVV10", "starting_structure": "a calculated one, made by putting other elements into a structure from the Materials Project or the Crystallography Open Database and relaxing it with the learned potential PET-OMat"}, "values": {"mean_charges_e": {"Na": 0.87, "Mg": 1.72, "Br": -0.86, "Cl": -0.89}, "mean_basin_volumes_Å3": {"Na": 9.3, "Mg": 6.0, "Br": 40.7, "Cl": 36.4}}, "ground_state": {"method": "r²SCAN+rVV10", "program": "our DFT code", "energy_above_hull_meV_per_atom": 21, "magnetic_order": "none"}, "run_times": {"this_property": ["Our DFT code, r²SCAN+rVV10 single point with Bader charges (15 atoms, 5×5×5 k-mesh): 32 s on 4 vCPUs (Intel Xeon)."]}}